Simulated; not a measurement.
{"formula": "Ba12Pt5Au", "space_group": "C2/m", "property": "electric field gradients and quadrupole couplings", "method": {"name": "r²SCAN+rVV10", "program": "dft", "known_error": "In our tests on 74 crystals, 83 quadrupole couplings of various elements lay typically 10% from the measured ones, and within 25% four times in five, though small ones can be far off."}, "notes": ["Spin–orbit coupling is left out, which can move the gradients at and beside Pt and Au. In our tests it moved some heavy elements' by next to nothing, and Bi's in Bi₂Se₃ by over half."], "caution": "Some of these results are doubtful; see the notes after them.", "structure": {"cell": {"a": 7.918, "b": 13.713, "c": 15.187, "beta": 80.07}, "sites": [["Ba", "4i", 0.1156, 0, 0.615], ["Ba", "4i", 0.2969, 0, 0.1111], ["Ba", "8j", 0.2035, 0.1666, 0.8889], ["Ba", "8j", 0.1351, 0.3269, 0.6149], ["Pt", "2a", 0, 0, 0], ["Pt", "4g", 0, 0.3333, 0], ["Pt", "4h", 0, 0.1667, 0.5], ["Au", "2d", 0, 0.5, 0.5]], "relaxed_in": "r²SCAN+rVV10", "starting_structure": "a calculated one from the Alexandria database"}, "values": {"sites": null}, "ground_state": {"method": "r²SCAN+rVV10", "program": "dft", "energy_above_hull_meV_per_atom": 2, "magnetic_order": "none"}, "notes_on_the_results": {"notes": ["The gradients are for atoms at rest. Vzz is the tensor's principal value of largest size, in 10²¹ V/m², and η its asymmetry. C_Q is the size of eQVzz/h, for ¹⁹⁷Au, which has spin 3/2 and Q = +547 mb (Stone, IAEA, INDC(NDS)-0833, 2021). A site's number counts its element's sites in the structure's order. None is given as a value, since a gradient at Au didn't settle.", "The gradient at Au didn't settle, since its Vzz of about +0.17 changes by 0.07 on a coarser mesh of k-points.", "Vzz at other sites: Ba1 +1.18, Ba2 +0.68, Ba3 +0.66, Ba4 +1.21, Pt1 −4.67, Pt2 −4.70, Pt3 +1.19.", "At another element's site that isn't called unsure, a coarser mesh of k-points may change the gradient by up to a quarter, or by 0.04 × 10²¹ V/m² where it is small."]}, "run_times": {"this_property": ["r²SCAN+rVV10 single point with electric field gradients, 2 runs (18 atoms, 800 eV cutoff): 2.3 min (135 k-points) and 3.6 min (256 k-points) on 16 vCPUs (AMD EPYC)."]}}